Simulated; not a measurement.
{"formula": "CaZr2IrO8", "space_group": "Cmmm", "property": "relaxed structure and formation energy", "method": {"name": "r²SCAN", "program": "dft", "known_error": "On oxides and halides in our tests, it missed measured formation enthalpies by 0.07 eV per atom and volumes by 1% on average. Its competing phases and elements may have used any of our builds. Put on one zero, their energies agreed within 0.13 meV per atom in nine of ten, but about one magnetic run in fifty ended in another state."}, "notes": ["A learned potential took the relaxation's first steps, and DFT finished it. No distortion of lower symmetry was looked for, except any that an order of spins or orbitals brings, so the crystal may be unstable against one.", "The values with spin–orbit coupling rest on a further run, with no atom moved and the spins started along c. All the others leave it out.", "The hull is built from a list of measured and predicted phases of these elements, in the same method. Most of those were relaxed by a learned potential and then loosely by DFT, which in a few left the potential's cell as it was.", "In our tests the cohesive energies of 22 transition metals missed by 0.4 eV per atom on average, and a compound carries its elements' errors in proportion.", "A label such as O1 counts that element's sites, in the structure's order.", "Our list of phases has no other structure of this formula, so none was compared.", "Its gap is called direct or indirect in the zone of the magnetic cell, which is twice as large as the crystal's primitive cell and folds its bands.", "The magnetic orders were compared without spin–orbit coupling, which is strong on Ir, and can change which is lowest.", "r²SCAN can choose the wrong magnetic order, or give one to a crystal that really has none."], "caution": "Some of these results are doubtful; see the notes after them.", "structure": {"cell": {"a": 6.794, "b": 6.878, "c": 6.548}, "sites": [["Ca", "2a", 0, 0, 0], ["Zr", "4l", 0, 0.5, 0.2457], ["Ir", "2d", 0, 0, 0.5], ["O", "4i", 0, 0.3191, 0], ["O", "4j", 0, 0.2862, 0.5], ["O", "8o", 0.1967, 0, 0.2919]], "relaxed_in": "r²SCAN", "before_relaxation": {"source": "a calculated one from the Alexandria database", "space_group": "Cmmm", "cell": {"a": 6.883, "b": 6.964, "c": 6.617}, "sites": [["Ca", "2a", 0, 0, 0], ["Zr", "4l", 0, 0.5, 0.2453], ["Ir", "2d", 0, 0, 0.5], ["O", "4i", 0, 0.3181, 0], ["O", "4j", 0, 0.2855, 0.5], ["O", "8o", 0.1983, 0, 0.292]]}}, "values": {"formation_energy_eV_per_atom": -2.601, "energy_above_hull_meV_per_atom": 94, "cohesive_energy_eV_per_atom": 6.21, "band_gap_eV": 0.63, "gap_is_direct": false, "least_direct_gap_eV": 0.66, "density_g_per_cm3": 5.89, "volume_Å3_per_atom": 12.75, "magnetic_order": "antiferromagnetic", "kind_of_order_is_decided_in_this_method": true, "net_moment_μB_per_formula_unit": 0.0, "formation_energy_with_spin_orbit_eV_per_atom": -2.61, "band_gap_with_spin_orbit_eV": 0.54, "dimensions_of_bonding": 3, "is_polar": false, "nearest_neighbours_Å": {"Ir–O": 1.91, "Zr–O": 2.03, "Ca–O": 2.19}, "neighbours": {"Ca": "6 O (2 at 2.19 and 4 at 2.33 Å) [CaO₆ octahedron, angles 70 to 110°]", "Zr": "6 O (2 at 2.03, 2 at 2.08 and 2 at 2.22 Å) [ZrO₆ octahedron, angles 75 to 101°]", "Ir": "6 O (4 at 1.91 and 2 at 1.97 Å) [IrO₆ octahedron]", "O1": "2 Zr at 2.03 Å and 1 Ca at 2.19 Å", "O2": "1 Ir at 1.97 Å and 2 Zr at 2.22 Å", "O3": "1 Ir at 1.91 Å, 1 Zr at 2.08 Å and 1 Ca at 2.33 Å"}, "shortest_distances_of_other_pairs_Å": {"Zr–Zr": 3.22, "Ca–Ir": 3.27, "Ca–Zr": 3.76, "Zr–Ir": 3.78}, "lowest_mixture_of_other_formulas": [{"formula": "ZrO2", "space_group": "P2_1/c", "share_of_atoms": 0.5, "formation_energy_eV_per_atom": -3.742, "structure_is_from": "the Materials Project"}, {"formula": "Ca2Ir2O7", "space_group": "Fd-3m", "share_of_atoms": 0.458, "formation_energy_eV_per_atom": -1.795, "structure_is_from": "Alexandria"}, {"formula": "O2", "space_group": "C2/m", "share_of_atoms": 0.042, "formation_energy_eV_per_atom": -0.028, "structure_is_from": "the Materials Project"}], "energy_above_that_mixture_meV_per_atom": 94}, "notes_on_the_results": {"notes": ["Through its 6 O, Ca shares edges with 2 Ir, and corners with 8 Zr. Through its 6 O, Zr shares edges with 2 Zr, and corners with 4 Ca and 4 Ir. Through its 6 O, Ir shares edges with 2 Ca, and corners with 8 Zr.", "The formation energy is relative to fcc Ca, ω-Zr (lower in r²SCAN than its usual form), fcc Ir and O₂ molecules.", "Without a U, the gap in r²SCAN of a compound with moments on an open d shell can be several times too narrow."]}, "run_times": {"relaxation_and_ground_state": ["The learned potential PET-MAD, first guess at the structure, which DFT may not use (12 atoms): 13 s on 4 vCPUs (AMD EPYC).", "r²SCAN single point, 6 runs (12 atoms): from 10 s (192 k-points, light settings) to 21 s (256 k-points, spin-polarised, light settings) on 4 vCPUs (AMD EPYC), summing to 93 s.", "r²SCAN single point, 7 runs (spin-polarised): from 7 s (12 atoms, 576 k-points) to 18 s (24 atoms, 128 k-points, light settings) on 16 vCPUs (AMD EPYC), summing to 86 s.", "r²SCAN relaxation, 2 runs (spin-polarised): 15 s (24 atoms, 72 k-points, 6 steps) and 16 s (12 atoms, 256 k-points, 7 steps) on 16 vCPUs (AMD EPYC).", "r²SCAN single point with band energies, 3 runs (24 atoms, spin-polarised): from 10 s (36 k-points, bands at 12 k-points) to 38 s (128 k-points, bands at 64 k-points) on 16 vCPUs, summing to 84 s.", "r²SCAN+SOC single point with band energies (24 atoms, 36 k-points, bands at 12 k-points): 27 s on 16 vCPUs (AMD EPYC).", "Together these used 68 vCPU-minutes."]}}